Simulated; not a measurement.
{"film": "amorphous InGaZnO₄ (cooled at 270 K/ps)", "defect": "a proton", "series": "Protons in whole cells of amorphous In–Ga–Zn oxides, from film to film", "method": "Plane-wave PAW DFT in our DFT code, at the one k-point (¼, ¼, ¼) and at the film's own fixed lattice. r²SCAN found the structures, with the middle of a smooth cutoff at 330 eV in the searches and then at 540 eV. HSE06, DD-PBE0 and HISS are single points at those structures, at 510 eV. DD-PBE0 has 1/ε∞ = 0.279 of exact exchange, by the film's calculated ε∞, and HISS is a double range-separated hybrid. An even number of electrons was relaxed without spin, and then tested for a lower magnetic state in r²SCAN, but not in the hybrids. \"HSE06, relaxed\" has each structure converged again in HSE06. The search alone was at the k-point (½, ½, ½). A site is named by the metals about its O in the perfect film. The proton was relaxed from three starts on every O, and from more on the lower ones, with no anneal of the film. The hydride was relaxed in holes throughout the cell, and again about the lowest. A minimum or a hop wasn't kept if its atoms that move over 0.5 Å are 20 or more, and form a chain across the cell, and so join their own images. A glass can relax for good when it's disturbed. So at low or limiting minima the defect was undone and the film relaxed, and any gain of over 0.05 eV was added back there, and at each minimum that is nearer to that film than to the first. That test can miss a gain, so a low site may still owe some of its depth to one. It can also find a gain that a form hadn't taken, which puts that form too high. H⁻ was also searched at a few single sites of the same cell, at (¼, ¼, ¼) and with its hops. The lowest of those forms count too where, after tests for a chain and for a gain, they lie clearly under the others in r²SCAN or in a hybrid's single point. At −1, H was also searched throughout the cell as a hydroxyl beside two electrons that metals trap, mostly by drawing two metals together as the O between them made way. That search was at (¼, ¼, ¼), and passed over any form whose undoing left the glass itself lower. Each such form has its own correction for images. It had no hops, so how fast it arises is unknown. The table's energies are r²SCAN single points at 540 eV on the search's structures. An O's lowest minimum may also be one that the search for hops came upon, and the low sites were searched hardest. The cell's lowest were relaxed again at 540 eV. A linear fit of ours, of the hybrids' energies to interatomic distances, then picked any further minima of charge +1 that a hybrid might put under the lowest, and up to three of those were converged too. One was passed over if it lay in another relaxed film, or if its own or a neighbour's undoing showed a gain in r²SCAN, or by that fit one of over half its depth in a hybrid. No value is the fit's. A formation energy has the Fermi level at the same method's conduction edge, with the atoms at rest, counts O from ½O₂ and H from ½H₂, and has Kumagai and Oba's correction for a charge's images, as the mean over the cell's converged structures at that charge. The level is the Fermi level at which the lowest forms that were found at the two charges tie, wherever they lie in the cell. It's counted from that edge, so one in the gap is negative. Lengths, charges and harmonic wavenumbers are r²SCAN's. In, Ga and Zn count as bonded to O within 2.65, 2.35 and 2.5 Å, and to H within 2.45, 2.2 and 2.25. A bond to O is broken or made if it passes that by 0.15 Å on both sides.", "film's_making": "The film is modelled by 8 cubic, periodic and stoichiometric cells of 168 atoms, with no surface and no hydrogen of their own. A learned potential cooled each from a melt, at 270 K/ps from 1,900 to 700 K, at no pressure. r²SCAN relaxed the cells to zero pressure, though a cube keeps a shear stress of about 1 GPa, and aged them: it put a vacancy (neutral, and +2) or a proton at each O, or a hydride beside each metal atom, relaxed, undid that and relaxed again, and kept any form that was over 0.04 eV lower with no O–O or metal–metal bond. A wider search can still find lower ones. A sputtered or ALD film isn't made so, and its structure may differ.", "known_errors": "In six cells of different compositions, r²SCAN's search for the proton went on with more starts at every O and about 70% more hops, which lowered the lowest site in one, by 0.06 eV. An anneal by a learned potential, of 32 ps at up to 900 K, then led to a deeper site in two, by 0.12 and 0.18 eV (9 and 15% of the long-range barrier), or in all six, by up to 0.5, if changes that span the cell count. None of those cells was of lowered density. Some of a site's depth in a hybrid may be a gain of the film's that r²SCAN lacks. The remaining tests were of defects at single sites in such films. Forms in five compositions were relaxed again in cells eight times as large, in r²SCAN at the lower cutoff and with no new search. Some bare vacancies then gave their electrons to the band, and fell by 0.4 to 1.5 eV (30% of r²SCAN's gap or more), so the small cell can hold forms that a film wouldn't. They were all three neutral ones whose filled level lay within 0.3 eV of the conduction edge, three of 13 from there to 0.7, and seven of nine at +1 within 0.6, but none of 13 deeper forms. With electrons kept at the defect, 39 levels moved by 0.05 eV (root mean square; 4% of that gap), and 81 formation energies by 0.06, but 20 others, in which more than five atoms move over 0.5 Å, by 0.18 (15%). At the same structures, 16 r²SCAN levels differed in VASP by 0.04 eV, and 40 formation energies by 0.07 (root mean squares; 3 and 5% of the gap). From each method's conduction edge, 29 levels lay on average 0.57 eV higher in r²SCAN than in the RPA with G₀W₀'s edge, and 0.40 higher in HSE06 (19 and 14% of G₀W₀'s gap). DD-PBE0's and HISS's differed from the RPA's by 2 and 5% of it (root mean squares), though their gaps are 17% wider. Those tests were made before the hydroxyl was searched at −1. With about twice the starts its energy stayed within 0.05 eV at 17 of 24 sites, fell at six, by up to 0.3 eV (about 25% of r²SCAN's gap), and rose at one, by 0.4. A site then also starts from the whole cell's other minima, which lowered about one in eight, by a median of 0.3 eV and up to 1.2. Others may be missed by as much. In cells eight times as large, 20 forms with two electrons trapped beside one H were relaxed again too. Five of the nine whose filled level lay over r²SCAN's conduction edge or within 0.3 eV of it gave them to the band, but none of 11 deeper ones. With their electrons kept, their levels moved by 0.05 eV (root mean square; 3% of r²SCAN's gap). With the hydroxyl, 13 r²SCAN levels differed in VASP by 0.02 eV (2% of the gap), and 11 lay on average 0.57 eV over the RPA's, HSE06's 0.36 over, DD-PBE0's 0.04 under and HISS's 0.06 over (19, 12, 1 and 2% of G₀W₀'s gap). The correction for images puts its whole charge at the H, which by a model of two point charges lowers its level by about 0.02 eV.", "lab_check": "We found no measured thermodynamic level or formation energy of this defect in an amorphous film, so those and their trends with composition are unchecked. r²SCAN and HSE06 make H a shallow donor in crystalline ZnO, In₂O₃ and β-Ga₂O₃, as H or muonium is observed to be, while DD-PBE0 and HISS put its (+1/−1) level 0.3 eV under β-Ga₂O₃'s conduction edge. In dense amorphous InGaZnO₄ each method makes the lowest H⁺ stabler than the lowest H⁻ up to the conduction edge, in all eight cells, and in HSE06 no neutral atom was stable at any of 58 sites, as measured carriers and muons imply. A hydroxyl beside two trapped electrons, which was searched after that check, is stabler than the cell's lowest H⁺ at the edge in one of them in DD-PBE0 and HISS, and in none in r²SCAN or HSE06. With no bar set, H⁻'s filled level there (at the 50 or so sites where it stood out from the valence band) was on average 27% shallower in HSE06 than a measured state that grows with H but may be OH's, and 3 to 6% deeper in HISS and DD-PBE0. Five of hydrogen's harmonic wavenumbers in crystalline ZnO and In₂O₃ were 5.3% from measured ones in r²SCAN (root mean square, with the stretches' anharmonicity taken out), which just misses our bar of 5%. HSE06's gap of amorphous InGaZnO₄ is 21% under measured ones, and DD-PBE0's and HISS's are 8 to 9% over.", "cell": {"name": "cell 3", "atoms": "In24 Ga24 Zn24 O96", "side_Å": 13.01, "film's_density_g/cm³": 5.75, "defects_per_cm³": "5e+20"}, "table_in_r²SCAN": {"columns": "the O and its metals; and at its lowest minimum, H's distances to that O and to the next in Å, the furthest move of an atom of the film in Å, and the energy. Energies are in eV, over the table's lowest.", "rows": ["72 GaZn3 1.025 1.53 0.6 1.24", "73 In2Ga2 0.988 1.88 0.7 2.50", "74 In2GaZn 1.004 1.60 0.9 1.17", "76 In2GaZn 1.022 1.58 0.7 1.11", "77 In3Zn 0.983 1.90 1.0 1.88", "78 InGaZn2 0.971 2.19 0.8 1.66", "79 GaZn3 0.984 1.88 1.4 1.25", "80 InZn2 0.975 2.22 0.5 0.58", "81 In2GaZn 0.983 2.00 0.4 0.60", "82 InGaZn 0.973 2.47 0.7 1.34", "83 InGaZn 0.995 1.72 0.8 1.00", "84 In2Ga 0.975 2.63 0.7 1.18", "85 In4 0.983 1.87 0.7 0.60", "86 In3Ga 0.999 1.76 0.7 2.07", "87 GaZn3 0.978 2.17 1.5 0.91", "88 InGaZn 0.982 1.86 0.7 0.71", "89 In2Ga2 0.988 1.81 0.5 1.21", "90 In3Ga 1.001 1.73 0.4 1.58", "91 Ga2Zn 1.032 1.52 0.2 1.26", "92 InGaZn 1.001 1.66 0.7 1.39", "93 In2GaZn 0.985 1.79 1.2 1.57", "94 In4 0.982 1.91 0.7 1.17", "95 In2Zn2 0.987 1.84 0.5 1.02", "96 InGaZn2 0.970 2.47 0.9 1.93", "97 InGaZn 0.979 2.18 0.8 1.32", "98 In2GaZn 0.979 2.16 0.7 1.60", "99 InGaZn 1.015 1.55 0.7 0.55", "100 In3Ga 0.983 2.02 0.4 1.47", "101 In2Ga 0.994 1.65 1.0 1.06", "102 InGa2 0.974 2.47 0.3 1.50", "103 InGa2 0.972 2.64 0.7 2.04", "105 In2GaZn 0.971 2.28 1.7 0.70", "106 Ga3 0.988 1.82 0.8 0.67", "107 InGa2 0.989 1.89 0.4 1.42", "108 In2Zn 0.969 2.74 0.7 0.73", "109 Zn4 0.971 2.58 1.4 1.43", "110 In2Ga 1.010 1.64 0.9 0.67", "111 InZn3 0.968 2.48 1.1 1.54", "112 InGa2Zn 1.003 1.74 0.8 1.79", "113 InGaZn 0.985 2.02 0.4 1.50", "114 InGa2 0.976 2.10 0.5 1.43", "115 In2Zn2 0.970 2.27 0.6 1.38", "117 In2Zn 0.970 2.25 0.5 0.74", "118 InGaZn 1.023 1.55 0.8 0.00", "119 In3Zn 0.983 2.06 0.8 1.70", "120 Ga2Zn 1.042 1.57 0.6 0.98", "121 In2Zn2 0.974 2.34 1.0 1.26", "122 In2GaZn 0.978 1.90 0.3 1.80", "123 InZn3 0.992 1.74 1.5 0.87", "124 Ga2Zn 0.987 1.80 1.7 1.08", "125 Ga2Zn 1.014 1.66 0.7 1.12", "126 In2Ga 0.995 1.84 0.4 1.33", "127 Ga2Zn 0.971 2.40 1.4 0.58", "128 In2Zn2 0.992 1.64 1.5 0.85", "129 In3Zn 0.976 1.91 0.8 1.38", "130 InGaZn 1.064 1.46 0.7 0.90", "131 In3Zn 0.987 1.77 0.7 0.98", "132 In2Ga 0.968 2.49 0.7 1.05", "133 InGaZn 0.970 2.46 1.1 0.96", "134 In2GaZn 0.970 2.23 1.0 0.80", "135 Ga2Zn2 0.980 2.06 0.7 1.57", "136 In2GaZn 1.017 1.56 0.7 0.69", "137 GaZn2 0.971 2.12 1.2 0.75", "138 In2Ga 0.998 1.84 0.7 1.38", "139 In3Ga 1.009 1.60 1.2 1.23", "140 In2GaZn 0.981 2.06 0.9 0.68", "141 InGaZn2 0.973 2.35 1.2 0.81", "142 GaZn2 1.003 1.71 0.7 0.54", "143 In2GaZn 0.985 1.90 2.7 0.82", "144 Ga2 0.993 1.76 0.7 0.69", "145 InGa2 1.028 1.58 0.6 1.09", "146 In2Ga 1.031 1.50 1.1 0.95", "147 InZn2 0.967 2.54 0.7 0.54", "148 InGaZn2 0.978 2.31 0.4 1.19", "149 InGaZn2 0.979 2.08 0.9 1.38", "150 InGaZn 0.984 1.80 1.0 0.78", "151 InZn2 1.032 1.53 0.8 0.06", "152 GaZn3 1.000 1.73 0.6 1.37", "153 In3Zn 0.980 2.00 0.4 1.82", "154 Ga2Zn 0.984 2.21 0.4 1.29", "155 In3 1.015 1.63 0.9 0.74", "156 GaZn3 0.982 1.89 0.7 1.16", "157 InGa2 1.013 1.65 0.7 1.16", "158 Ga2Zn 0.968 2.52 1.2 0.91", "159 In2Ga 1.007 1.53 1.0 1.02", "160 GaZn2 1.020 1.59 0.4 1.29", "161 Ga3 1.009 1.60 1.0 1.14", "162 In2Ga 0.992 1.79 0.7 0.36", "163 Ga2Zn2 0.987 2.00 0.8 1.58", "164 In3Zn 0.974 2.01 1.6 0.77", "165 In2Ga2 0.988 1.87 0.3 1.75", "166 InGa2 0.974 2.59 0.2 1.42", "167 In2Zn2 0.986 2.00 0.4 1.97"], "mean_eV": 1.15, "standard_deviation_eV": 0.45, "mean_by_metals_eV": {"InZn2": "0.39 at 3 sites", "GaZn2": "0.86 at 3 sites", "InGaZn": "0.95 at 11 sites", "In2Ga": "1.00 at 9 sites", "Ga2Zn": "1.03 at 7 sites", "In2GaZn": "1.05 at 11 sites", "GaZn3": "1.19 at 5 sites", "In2Zn2": "1.29 at 5 sites", "InGaZn2": "1.39 at 5 sites", "In3Zn": "1.42 at 6 sites", "InGa2": "1.44 at 7 sites", "In3Ga": "1.59 at 4 sites", "In2Ga2": "1.82 at 3 sites"}}, "O_on_which_no_minimum_was_kept": {"InGa2": 2, "Ga2Zn": 1}, "cell's_gap_eV": {"r²SCAN": 1.24, "HSE06": 2.32, "DD-PBE0": 3.29, "HISS": 3.19, "HSE06, relaxed": 2.4}, "lowest_at_charge_+1": [{"site": "O 118 (InGaZn)", "its_metals_in_the_perfect_film_(and_how_many_O_each_has)": "Ga at 1.82 Å (4 O), In at 2.02 Å (6 O), Zn at 2.06 Å (5 O)", "hydrogen_is": "a hydroxyl", "hydrogen": [{"nearest_O_Å": 1.021, "next_O_Å": 1.56, "between_those_O_Å": 2.56, "nearest_O's_metals": "Ga at 1.87 Å (4 O), In at 2.14 Å (6 O)", "Bader_charge_e": 0.64}], "H's_wavenumbers_cm⁻¹": [2636, 1284, 993], "film's_change": {"furthest_move": "O by 0.81 Å", "move_over_0.5_Å": "2 O and 1 Zn", "bonds_broken": "1 In–O and 2 Zn–O", "bonds_made": "1 Zn–O"}, "atoms_within_3.5_Å_xyz": "H 0.00 0.00 0.00; O 0.01 0.53 -0.87; O 0.13 -1.07 1.12; Ga -0.58 -0.71 -2.14; Zn 1.71 -1.85 0.14; O 0.47 -2.10 -1.61; Zn 0.56 -0.12 2.66; In 1.61 1.92 -1.18; O -2.90 -0.30 0.88; O 1.72 1.38 2.17; O -2.45 1.89 -1.07; O 3.13 0.97 -0.09; O -2.37 -1.23 -2.14; O 0.03 3.45 0.03; In -0.66 -2.94 1.72; Ga -3.05 -1.62 -0.44", "formation_energy_eV": {"r²SCAN": -1.54, "HSE06": -1.41, "DD-PBE0": -1.0, "HISS": -1.13, "HSE06, relaxed": -1.37}}, {"site": "O 118 (InGaZn)", "its_metals_in_the_perfect_film_(and_how_many_O_each_has)": "Ga at 1.82 Å (4 O), In at 2.02 Å (6 O), Zn at 2.06 Å (5 O)", "hydrogen_is": "a hydroxyl", "hydrogen": [{"nearest_O_Å": 1.019, "next_O_Å": 1.57, "between_those_O_Å": 2.57, "nearest_O's_metals": "Ga at 1.87 Å (4 O), In at 2.14 Å (6 O)", "Bader_charge_e": 0.64}], "H's_wavenumbers_cm⁻¹": [2678, 1277, 985], "film's_change": {"furthest_move": "O by 0.78 Å", "move_over_0.5_Å": "2 O and 2 Zn", "bonds_broken": "3 Zn–O", "bonds_made": "2 Zn–O"}, "atoms_within_3.5_Å_xyz": "H 0.00 0.00 0.00; O 0.00 0.53 -0.87; O 0.14 -1.08 1.13; Ga -0.58 -0.71 -2.14; Zn 1.72 -1.86 0.14; O 0.48 -2.10 -1.61; Zn 0.59 -0.12 2.66; In 1.61 1.90 -1.20; O -2.87 -0.30 0.88; O 1.73 1.39 2.19; O 3.13 0.96 -0.10; O -2.45 1.88 -1.10; O -2.37 -1.24 -2.14; O 0.01 3.45 0.01; In -0.65 -2.95 1.72; Ga -3.04 -1.62 -0.44", "formation_energy_eV": {"r²SCAN": -1.51, "HSE06": -1.37, "DD-PBE0": -0.96, "HISS": -1.06, "HSE06, relaxed": -1.34}}], "lowest_H⁻_at_charge_−1,_from_162_starts": [{"hydrogen_is": "H on metal", "hydrogen": [{"nearest_O_Å": 2.369, "its_metals": "Ga at 1.57 Å (3 O)", "Bader_charge_e": -0.46}], "H's_wavenumbers_cm⁻¹": [1901, 740, 642], "film's_change": {"furthest_move": "O by 1.13 Å", "move_over_0.5_Å": "6 O, 2 Ga and 2 Zn", "bonds_broken": "2 In–O, 1 Ga–O and 3 Zn–O", "bonds_made": "1 In–O, 1 Ga–O and 2 Zn–O"}, "atoms_within_3.5_Å_xyz": "H 0.00 0.00 0.00; Ga -1.35 0.81 0.03; Ga 0.10 -1.97 1.14; O 1.65 -1.69 0.18; In 2.49 0.07 -0.51; O -0.79 2.55 -0.20; O 0.05 -0.77 2.57; O -2.35 0.10 -1.40; O -1.39 -2.42 0.22; O 2.29 1.19 1.26; O -2.39 0.64 1.52; Ga 1.10 0.82 2.63; O 1.87 1.34 -2.01; Ga -2.57 -1.72 -0.99", "formation_energy_eV": {"r²SCAN": 0.66, "HSE06": 0.55, "DD-PBE0": 0.12, "HISS": 0.16, "HSE06, relaxed": 0.51}, "notes": ["It came from the search at a single site, whose runs are in that one's record."]}, {"hydrogen_is": "H on metal", "hydrogen": [{"nearest_O_Å": 2.448, "its_metals": "Ga at 1.59 Å (3 O), Ga at 2.11 Å (4 O)", "Bader_charge_e": -0.47}], "H's_wavenumbers_cm⁻¹": [1850, 808, 647], "film's_change": {"furthest_move": "Ga by 0.80 Å", "move_over_0.5_Å": "1 Ga", "bonds_broken": "1 Ga–O"}, "atoms_within_3.5_Å_xyz": "H 0.00 0.00 0.00; Ga -1.33 0.86 -0.06; Ga 0.27 -1.89 0.90; O 1.85 -1.61 0.02; O 0.19 -0.93 2.50; O -1.29 -2.34 0.11; O -0.73 2.57 -0.37; O -2.31 0.16 -1.53; O -2.35 0.56 1.43; O 2.31 1.17 1.13; Ga 1.15 0.73 2.49; In 2.77 0.17 -0.70; Ga -2.46 -1.68 -1.13; O 1.89 1.34 -2.19; O 0.06 2.27 2.64", "formation_energy_eV": {"r²SCAN": 0.77, "HSE06": 0.65, "DD-PBE0": 0.23, "HISS": 0.28, "HSE06, relaxed": 0.61}}, {"hydrogen_is": "H on metal", "hydrogen": [{"nearest_O_Å": 2.438, "its_metals": "Ga at 1.61 Å (3 O), Ga at 1.92 Å (4 O)", "Bader_charge_e": -0.48}], "H's_wavenumbers_cm⁻¹": [1800, 898, 676], "film's_change": {"furthest_move": "Ga by 0.89 Å", "move_over_0.5_Å": "1 Ga and 1 Zn", "bonds_broken": "1 Ga–O and 1 Zn–O", "bonds_made": "1 Zn–O"}, "atoms_within_3.5_Å_xyz": "H 0.00 0.00 0.00; Ga 0.33 -1.44 0.64; Ga -1.68 0.93 -0.04; O -0.56 2.35 -0.32; O -2.19 -0.09 -1.51; O 2.02 -1.75 0.00; O -2.18 0.27 1.57; O -0.99 -2.54 0.09; O 0.40 -1.08 2.49; Ga 1.37 0.55 2.58; O 2.55 0.96 1.23; In 3.07 -0.02 -0.60; Ga -2.25 -1.94 -1.10; O 2.15 1.09 -2.12; O 0.26 2.07 2.71; In 0.90 2.79 -1.90", "formation_energy_eV": {"r²SCAN": 0.77, "HSE06": 0.64, "DD-PBE0": 0.21, "HISS": 0.26, "HSE06, relaxed": 0.6}}], "level_(+1/−1)_with_H⁻_alone_at_−1,_from_the_conduction_edge_eV": {"r²SCAN": 1.1, "HSE06": 0.98, "DD-PBE0": 0.56, "HISS": 0.64, "HSE06, relaxed": 0.94}, "methods_agree_on_its_sign": true, "lowest_hydroxyls_beside_two_trapped_electrons_at_charge_−1,_from_394_starts": [{"hydrogen_is": "a hydroxyl", "hydrogen": [{"nearest_O_Å": 0.968, "next_O_Å": 2.58, "between_those_O_Å": 2.89, "nearest_O's_metals": "Zn at 2.03 Å (4 O), Zn at 2.05 Å (4 O), In at 2.21 Å (5 O)", "Bader_charge_e": 0.57}], "trapped_electrons": {"of_the_highest_filled_level": "In with 3 O has 40% (and gains 1.02 e)"}, "H's_wavenumbers_cm⁻¹": [3710, 918, 614], "film's_change": {"furthest_move": "In by 2.12 Å", "move_over_0.5_Å": "1 In and 1 Zn", "bonds_broken": "3 In–O and 1 Zn–O", "bonds_made": "1 In–O and 2 Zn–O"}, "atoms_within_3.5_Å_xyz": "H 0.00 0.00 0.00; O -0.15 -0.23 -0.93; Zn 0.92 -1.95 -1.03; Zn 1.14 1.05 -1.88; O 2.04 -1.52 0.44; In -1.77 1.15 -1.53; O -0.71 -1.90 1.76; O 2.39 1.20 -0.45; O -0.16 2.45 -1.64; Ga 1.12 -1.87 2.01; O -3.05 -0.29 -0.61; In -2.86 -1.18 1.23; Ga 3.35 -0.27 0.08", "formation_energy_eV": {"r²SCAN": 0.28, "HSE06": 0.03, "DD-PBE0": -0.34, "HISS": -0.11, "HSE06, relaxed": -0.08}, "notes": ["Here, in r²SCAN, the highest filled level lies over the conduction edge or within 0.3 eV of it, so in a larger cell the band may take its electrons.", "Converging it again in HSE06 moved an atom by 0.7 Å, to another structure, whose energy is the one given.", "The film doesn't go back once this form is undone, but in r²SCAN stays 1.10 eV over where it began, which could hide a gain of its own."]}, {"hydrogen_is": "a hydroxyl", "hydrogen": [{"nearest_O_Å": 1.023, "next_O_Å": 1.54, "between_those_O_Å": 2.56, "nearest_O's_metals": "In at 2.12 Å (6 O), In at 2.30 Å (6 O), In at 2.41 Å (4 O)", "Bader_charge_e": 0.63}], "trapped_electrons": {"of_the_highest_filled_level": "In with 4 O has 39% (and gains 0.95 e)"}, "H's_wavenumbers_cm⁻¹": [2609, 1226, 1121], "film's_change": {"furthest_move": "In by 1.03 Å", "move_over_0.5_Å": "1 In and 4 O", "bonds_broken": "1 In–O and 1 Zn–O", "bonds_made": "1 In–O, 1 Ga–O and 1 Zn–O"}, "atoms_within_3.5_Å_xyz": "H 0.00 0.00 0.00; O 0.25 0.86 -0.49; O -0.38 -1.20 0.90; Zn -1.03 -2.32 -0.52; In -1.49 2.18 0.23; In 2.57 0.24 -0.64; O -1.58 -1.06 -1.86; In -0.50 0.88 -2.47; O -0.66 1.72 2.19; In -1.38 -0.21 2.56; O 2.00 -2.15 -0.04; Ga 0.96 -2.14 1.79; O -2.90 0.53 1.01; O 2.57 0.94 1.51; O -2.43 1.49 -1.56; Zn 1.16 2.21 2.18", "formation_energy_eV": {"r²SCAN": 0.37, "HSE06": 0.27, "DD-PBE0": -0.08, "HISS": 0.26, "HSE06, relaxed": 0.22}, "notes": ["Here, in r²SCAN, the highest filled level lies over the conduction edge or within 0.3 eV of it, so in a larger cell the band may take its electrons."]}, {"hydrogen_is": "a hydroxyl", "hydrogen": [{"nearest_O_Å": 0.991, "next_O_Å": 1.74, "between_those_O_Å": 2.73, "nearest_O's_metals": "Zn at 2.07 Å (4 O), In at 2.17 Å (6 O), In at 2.29 Å (6 O)", "Bader_charge_e": 0.62}], "trapped_electrons": {"of_the_highest_filled_level": "In with 4 O has 21% (and gains 0.65 e), In with 4 O has 15% (and gains 0.45 e)", "closest_of_those_metals": "In–In at 2.76 Å, against 3.43 in the perfect film"}, "H's_wavenumbers_cm⁻¹": [3168, 1038, 916], "film's_change": {"furthest_move": "O by 1.46 Å", "move_over_0.5_Å": "3 O and 2 In", "bonds_broken": "3 In–O and 1 Ga–O", "bonds_made": "1 In–O"}, "atoms_within_3.5_Å_xyz": "H 0.00 0.00 0.00; O 0.36 0.89 0.26; O -0.68 -1.52 -0.50; In -2.44 -0.53 0.16; In 2.53 0.15 0.26; O 1.72 -1.41 1.27; In 0.51 2.48 -1.21; Zn 0.60 1.82 2.09; O -1.57 -1.45 2.10; In 0.04 -2.74 1.22; O 0.06 1.11 -2.88; O 2.48 -0.68 -1.77; In -2.16 0.81 -2.24; Ga 1.18 -0.40 -3.08; O 2.57 2.18 -0.64; Ga -0.88 -2.93 -1.70", "formation_energy_eV": {"r²SCAN": 0.4, "HSE06": 0.15, "DD-PBE0": -0.26, "HISS": -0.1, "HSE06, relaxed": 0.11}}], "that_level_with_the_lower_of_H⁻_and_a_hydroxyl_beside_two_trapped_electrons_eV": {"r²SCAN": 0.91, "HSE06": 0.72, "DD-PBE0": 0.33, "HISS": 0.51, "HSE06, relaxed": 0.64}, "methods_agree_on_that_one's_sign": true, "note_on_it": "In r²SCAN it rests on a shallow trap, whose electrons the band may take in a larger cell.", "notes": ["The defect was undone at 62 minima of charge +1, and gains of up to 0.11 eV were added back at 18 of all 373.", "The search for hydroxyls at −1 passed over 1 of its lowest traps."], "run_times": ["rough r²SCAN relaxations of a search, in our DFT code, 179 runs (168 to 169 atoms): 166 to 2,958 s each on 4 vCPUs (AMD EPYC, Intel Xeon).", "r²SCAN single points at the search's sites, with the search for lower states, in our DFT code, 4 runs (169 atoms): 87 to 111 s each on one H200.", "r²SCAN single points at the search's sites, with the search for lower states, in our DFT code (169 atoms): 20 s on one H100.", "r²SCAN relaxation and single point, in our DFT code, 7 runs (169 atoms): 12 to 22 s each on one H200.", "single points in HSE06, DD-PBE0, HISS, with the search for lower states, in our DFT code, 19 runs (168 to 169 atoms): 38 to 73 s each on one H200.", "HSE06 relaxation and single point, in our DFT code, 8 runs (168 to 169 atoms): 21 to 30 s each on one H200.", "r²SCAN relaxation and single point, in our DFT code, 5 runs (168 to 169 atoms): 175 to 457 s each on 8 vCPUs (AMD EPYC, Intel Xeon).", "rough r²SCAN relaxations of a search, in our DFT code (168 atoms): 48 s on 8 vCPUs (AMD EPYC).", "single points in r²SCAN, HSE06, DD-PBE0, HISS, with the search for lower states, in our DFT code (168 atoms): 120 s on one H200.", "single points in HSE06, with the search for lower states, in our DFT code (168 atoms): 39 s on one H200.", "the whole cell's rough r²SCAN force constants, by finite differences, in our DFT code, 16 runs (169 atoms): 129 to 164 s each on one H200.", "r²SCAN saddle search and single point, in our DFT code, 11 runs (169 atoms): 13 to 20 s each on one H200.", "HSE06 saddle search and single point, in our DFT code, 11 runs (169 atoms): 27 to 67 s each on one H200.", "the molecule H₂ in each method, in our DFT code (2 atoms): 52 s on one H200.", "r²SCAN saddle search and single point, in our DFT code, 3 runs (169 atoms): 201 to 352 s each on 8 vCPUs (AMD EPYC, Intel Xeon).", "single points in HSE06, DD-PBE0, HISS, with the search for lower states, in our DFT code, 6 runs (169 atoms): 39 to 87 s each on one H100.", "HSE06 saddle search and single point, in our DFT code, 3 runs (169 atoms): 36 to 44 s each on one H100.", "the whole cell's rough r²SCAN force constants, by finite differences, in our DFT code, 3 runs (169 atoms): 141 to 189 s each on one H100.", "r²SCAN force constants by finite differences, in our DFT code, 7 runs (169 atoms): 13 to 23 s each on one H200.", "HSE06 relaxation and single point, in our DFT code, 3 runs (169 atoms): 24 to 38 s each on one H100.", "r²SCAN force constants by finite differences, in our DFT code, 3 runs (169 atoms): 349 to 838 s each on 8 vCPUs (AMD EPYC, Intel Xeon)."]}